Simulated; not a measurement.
{"formula": "C5H5N6NaO", "space_group": "P2_1/c", "property": "band gap under pressure", "method": {"name": "r²SCAN+rVV10, from cells of slightly less and more volume with the shape and atoms relaxed, at 0 K", "program": "dft", "known_error": "In our tests of r²SCAN on nine mostly stiff crystals without moments, the gap's dE/d ln V was on average 1.0 eV from the measured one and its dE/dP 7 meV per GPa, though a soft crystal's error per GPa can be many times that."}, "notes": ["Its molecules, chains or layers are only weakly bound to one another, so the modulus, and any slope per GPa, is rough.", "The remaining notes are on the crystal's structure and ground state.", "The gap in r²SCAN+rVV10 is typically 20 to 30% too narrow, by our tests."], "values": {"gap_slope_with_pressure_meV_per_GPa": -101, "gap_slope_with_log_volume_eV": 1.82, "least_direct_gap_slope_with_log_volume_eV": 1.82, "hydrostatic_bulk_modulus_GPa": 18.1}, "structure": {"cell": {"a": 6.19, "b": 9.56, "c": 12.525, "beta": 103.75}, "sites": [["Na", "4e", 0.0731, 0.0464, 0.3634], ["C", "4e", 0.2126, 0.6611, 0.59], ["C", "4e", 0.3968, 0.1585, 0.8794], ["C", "4e", 0.4065, 0.5836, 0.604], ["C", "4e", 0.4125, 0.6376, 0.1117], ["C", "4e", 0.4159, 0.015, 0.6183], ["O", "4e", 0.0527, 0.6109, 0.3226], ["N", "4e", 0.2134, 0.6997, 0.095], ["N", "4e", 0.2345, 0.0945, 0.6096], ["N", "4e", 0.3105, 0.2252, 0.6216], ["N", "4e", 0.392, 0.202, 0.3768], ["N", "4e", 0.4, 0.5933, 0.8653], ["N", "4e", 0.471, 0.7244, 0.8634], ["H", "4e", 0.0616, 0.1655, 0.1544], ["H", "4e", 0.052, 0.6097, 0.5754], ["H", "4e", 0.1896, 0.6656, 0.3409], ["H", "4e", 0.2386, 0.1045, 0.8674], ["H", "4e", 0.4044, 0.0295, 0.1025]], "relaxed_in": "r²SCAN+rVV10", "starting_structure": "a measured one from the Crystallography Open Database"}, "ground_state": {"method": "r²SCAN+rVV10", "program": "dft", "energy_above_hull_meV_per_atom": 229, "band_gap_eV": 3.71, "magnetic_order": "none"}, "notes_on_the_results": {"notes": ["With 2% less and more volume (steps of 0.02 in ln V), and the shape and atoms relaxed, the pressure changes by +0.39 and −0.33 GPa, which is a bulk modulus of 18.1 GPa. Each 1% of volume changes a by 0.17%, b by 0.17% and c by 0.62%, and the angles too.", "The r²SCAN+rVV10 gap changes by −36 meV when squeezed and by +37 meV when stretched, so dE/d ln V is 1.82 eV and dE/dP is −100.7 meV per GPa.", "The gap stays direct, so the least direct gap has nearly the same slope."]}, "run_times": {"this_property": ["r²SCAN+rVV10 relaxation in a fixed cell, 9 runs (72 atoms, 60 k-points): from 21 s (1 step) to 5.0 min (9 steps) on 16 vCPUs, summing to 14 min.", "r²SCAN+rVV10 single point with band energies, 3 runs (72 atoms, 16 k-points, bands at 57 k-points): 22 to 62 s each on 16 vCPUs, summing to 2.2 min.", "Together these used 4.3 vCPU-hours."]}}